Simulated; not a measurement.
{"material": "an amorphous solid of 70.0% TeO₂, 20.0% WO₃, 10.0% La₂O₃ by moles", "nominal_atomic_percent": {"La": 5.88, "O": 67.65, "Te": 20.59, "W": 5.88}, "how_its_cells_were_made": "The learned potential PET-MAD-S 1.6 cooled 6 melts of about 102 atoms (starting temperature 2700 to 3000 K) at 60 to 67 K/ps, with its pressure corrected to DFT's, to 45% of their starting temperature, and then to 300 K in a few ps. VASP, in r²SCAN+rVV10 without spin, then relaxed each glass's atoms and volume at 0 K. Springs kept the hot anions from pairing. So fast a quench leaves more disorder than a real glass has, and the composition may really crystallise or unmix.", "cell": "Number 2 of 6. One cell's values scatter about the glass's.", "atoms_in_the_cell": {"La": 6, "O": 69, "Te": 21, "W": 6}, "structure": {"method": "A learned potential's quench, last relaxed in r²SCAN+rVV10 by our DFT code.", "cubic_cell_side_angstrom": 11.652, "positions_angstrom": {"La": [[5.35, 1.83, 7.52], [11.23, 10.11, 7.4], [9.4, 2.99, 11.61], [5.74, 4.64, 4.96], [3.57, 5.04, 10.77], [10.82, 10.34, 0.07]], "O": [[3.85, 7.42, 10.65], [0.71, 4.15, 7.42], [7.09, 4.5, 2.98], [7.12, 2.29, 1.29], [7.21, 1.64, 9.34], [4.82, 3.32, 0.3], [6.28, 11.09, 4.02], [11.23, 2.61, 9.57], [3.5, 7.51, 7.42], [0.44, 9.57, 5.37], [7.94, 8.67, 8.06], [8.66, 6.99, 10.72], [3.34, 0.54, 6.59], [10.25, 9.01, 9.51], [0.56, 0.1, 9.9], [9.66, 0.34, 8.28], [10.34, 11.16, 2.05], [2.72, 1.4, 11.02], [0.07, 1.76, 0.41], [0.97, 7.08, 6.53], [3.42, 7.83, 1.85], [6.56, 7.72, 0.53], [3.48, 9.96, 10.86], [1.69, 3.59, 10.1], [8.67, 10.61, 5.69], [6.34, 2.02, 5.08], [9.82, 8.31, 6.07], [10.74, 2.62, 5.03], [6.21, 10.78, 11.35], [1.92, 10.05, 7.78], [2.27, 0.81, 4.17], [7.39, 6.24, 8.56], [1.38, 6.62, 11.26], [1.88, 5.95, 8.91], [11.45, 0.58, 6.46], [2.49, 2.41, 1.9], [1.51, 9.16, 0.39], [5.1, 5.67, 1.19], [2.44, 4.99, 1.55], [4.42, 2.77, 9.49], [4.77, 5.49, 8.69], [11.41, 7.32, 3.98], [8.99, 3.99, 9.32], [10.09, 6.6, 8.15], [9.24, 0.57, 10.98], [4.72, 0.36, 1.75], [6.8, 3.82, 7.26], [8.67, 9.42, 0.41], [8.89, 9.32, 3.52], [1.27, 9.28, 2.92], [3.48, 5.4, 4.14], [8.56, 1.58, 6.2], [5.45, 9.37, 2.13], [4.74, 0.0, 9.18], [1.53, 11.48, 1.55], [5.86, 7.0, 3.39], [4.74, 3.49, 2.87], [8.55, 6.79, 4.56], [1.75, 3.38, 4.15], [3.86, 2.99, 5.85], [8.6, 0.64, 3.74], [3.1, 9.65, 5.08], [5.8, 6.54, 6.24], [9.99, 2.8, 2.24], [10.3, 5.01, 3.7], [6.45, 11.53, 6.73], [10.92, 4.95, 0.27], [10.71, 7.77, 0.68], [7.52, 4.66, 0.29]], "Te": [[10.31, 6.38, 5.2], [5.46, 7.08, 7.96], [8.53, 7.65, 0.86], [2.23, 8.29, 10.43], [9.97, 10.96, 3.85], [7.19, 4.37, 9.04], [4.64, 1.63, 10.98], [8.14, 8.7, 5.25], [8.21, 0.08, 9.49], [2.23, 2.06, 5.68], [5.18, 10.03, 10.01], [6.28, 11.07, 1.93], [2.37, 5.96, 7.06], [9.39, 3.34, 3.88], [0.2, 6.3, 1.13], [0.25, 4.58, 9.17], [3.47, 10.26, 6.81], [1.15, 1.36, 2.64], [2.69, 9.86, 1.8], [10.25, 1.93, 6.92], [1.49, 8.28, 4.61]], "W": [[9.06, 7.68, 9.02], [6.38, 3.9, 1.44], [5.23, 7.42, 1.84], [7.22, 0.48, 5.22], [0.94, 1.71, 10.53], [3.04, 4.12, 2.97]]}}, "density": {"method": "The volume that VASP's r²SCAN+rVV10 gave after the learned potential's quench.", "known_error": "It was 4% from the measured density (root mean square) in 45 oxide glasses and dense films.", "g_per_cm3": 6.0}, "thermal_conductivity": {"method": "Calculated by the harmonic theory of Allen and Feldman, in r²SCAN+rVV10 without spin, by our plane-wave PAW DFT code. That relaxed the cell's atoms again at its volume, to 0.003 eV/Å, and found its force constants by perturbation theory, at 500 eV and Γ. They were interpolated to 4×4×4 wavevectors, with the long-ranged forces of the Born charges. A mode's diffusivity sums its couplings to the others by the heat flux, and we gave that sum's delta function a Gaussian's standard deviation of 0.91 meV, which is four spacings of the lower half of the modes. The modes have Bose–Einstein statistics, and the structure is frozen at every temperature. Anharmonicity, the long free paths of sound waves, any electrons' heat and a film's interfaces are left out.", "known_error": "It usually reads low, and it failed its check on films. For about 55 bulk oxide glasses at room temperature, it gave a median 0.8 of the measured value, and 0.65 to 1.1 for eight in ten. About a quarter of those were measured as diffusivities, which we multiplied by our own heat capacities. For 19 oxide and nitride films the median was 0.8 too, but that range was 0.5 to 1.6, and it predicted the changes between one laboratory's films no better than assuming none. In–Zn and In–Ga–Zn oxides read 0.45 to 0.75, and no oxide of Hf or Zr could be checked. Other temperatures are nearly unchecked, and the cold values can be much lower still, as Si₃N₄'s was at 100 K.", "at_300_k_w_per_m_k": 0.479, "along_x_y_and_z_at_300_k_w_per_m_k": [0.459, 0.499, 0.48], "by_temperature_w_per_m_k": {"100 K": 0.292, "150 K": 0.365, "200 K": 0.416, "250 K": 0.452, "300 K": 0.479, "400 K": 0.515, "500 K": 0.535, "600 K": 0.548}}, "dielectric_response": {"method": "Perturbation theory in r²SCAN+rVV10 by our DFT code, on a shifted 2×2×2 mesh, with the ions' part from the harmonic modes at Γ. One soft mode can dominate that part in a cell.", "known_error": "These weren't themselves checked against measurements. In 356 oxide cells both constants were a median 2% above those of a method in VASP, whose static constant erred by about 25% against measured oxides. That one was 1.6 to 1.8 times too high for five of nine films with much La or Zr, and only 0.4 to 0.6 of the four highest measured constants, those of Nb₂O₅, SrTa₂O₆, LaLuO₃ and a bismuth borate.", "electronic_dielectric_constant": 4.31, "static_dielectric_constant": 18.8, "mean_born_charges_e": {"La": 4.52, "O": -2.13, "Te": 4.11, "W": 5.61}}, "run_times": ["r²SCAN+rVV10 relaxation, perturbation theory with a field and Allen–Feldman sums in our DFT code (102 atoms): 869 s on 16 vCPUs (AMD EPYC)."]}